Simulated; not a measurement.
{"series": "AlH3Br* → AlH3* + Br*, on the clean faces of conductors", "what_changes": "the face", "about": "These values are gathered from the members' own records, and the series may have further members that aren't given here. A pair of members is compared in the methods that have both. The methods disagree on it if two put it in opposite orders, each by more than any stated margin, and it's otherwise too close to tell if one is within that margin. Signs are counted likewise. A percentage is null where the mean size is within the margin. Agreement between methods doesn't show that they're right.", "quantities": [{"quantity": "the reaction's energy, in eV", "methods_and_checks": ["Plane-wave PAW DFT. rev-vdW-DF2 made the structures and vibrations, from starts that learned potentials proposed, and r²SCAN+rVV10, optB88-vdW and RPBE are single points on those structures. optB88-vdW is close kin to rev-vdW-DF2, so their agreement shows little, and RPBE has no dispersion, so it binds large fragments too weakly. A star marks what is adsorbed. Each fragment is alone in its cell on a clean face, where a film that grows is crowded and rough. Energies are electronic, with no zero-point energy unless they say so. Against 9 binding energies of H, O and small molecules on Ru, Rh and Ir, derived from measurements, the mean absolute error was 0.33 eV (29% of the mean size) in rev-vdW-DF2, 0.49 (43%) in r²SCAN+rVV10, 0.33 (29%) in optB88-vdW and 0.29 (25%) in RPBE. In rev-vdW-DF2, all of them were too strong. RPBE's error is mostly that of NH₃ and two alkanes, which it binds too weakly or not at all. In rev-vdW-DF2, 7 differences between them of over 0.2 eV (0.61 on average) were 25% off, and 100% had the right sign. So rev-vdW-DF2 missed our pass mark (0.2 eV and 25%, with differences under 50% off and 85% right in sign). Trends between faces are barely tested. No measured case had a halogen, a precursor or a large ligand, or was on Mo or a compound. In all 26 whole reactions that were checked against tabulated enthalpies (of metal halides, carbonyls and RuO₄), all four methods put the way from the gaseous precursor to the film too far uphill, by a mean 1.6 to 1.9 eV a molecule (47% to 57% of the mean size). Their spread doesn't show this error, and how it's shared among the steps is unknown."], "members": [{"member": "Al₃Sc(111)", "rev-vdW-DF2": -0.51, "r²SCAN+rVV10": -0.55, "optB88-vdW": -0.43, "RPBE": -0.34}, {"member": "Al₃Ta(110)", "rev-vdW-DF2": -0.08, "r²SCAN+rVV10": -0.05, "optB88-vdW": -0.11, "RPBE": -0.13}, {"member": "Al₃Ti(110)", "rev-vdW-DF2": 0.09, "r²SCAN+rVV10": 0.12, "optB88-vdW": 0.05, "RPBE": 0.02}, {"member": "D0₂₃-ZrAl₃(110)", "rev-vdW-DF2": -0.35, "r²SCAN+rVV10": -0.36, "optB88-vdW": -0.37, "RPBE": -0.38}, {"member": "Mo(110)", "note": "AlH3Br* is 0.43 eV higher in rev-vdW-DF2 in the lowest pose found with no bond past the usual limit.", "rev-vdW-DF2": -0.3, "r²SCAN+rVV10": -0.27, "optB88-vdW": -0.36, "RPBE": -0.36}, {"member": "W(110)", "rev-vdW-DF2": -0.25, "r²SCAN+rVV10": -0.26, "optB88-vdW": -0.2, "RPBE": 0.03}, {"member": "γ-TiAl(110)", "note": "AlH3Br* is 0.11 eV higher in rev-vdW-DF2 in the lowest pose found with no bond past the usual limit.", "rev-vdW-DF2": 0.54, "r²SCAN+rVV10": 0.63, "optB88-vdW": 0.56, "RPBE": 0.59}], "agreement": {"margin": 0.05, "all methods but RPBE": {"on_each_member's_sign": {"agree": 5, "disagree": 0, "too_close_to_tell": 2}, "on_each_pair's_order": {"agree": 19, "disagree": 0, "too_close_to_tell": 2}}, "all methods": {"on_each_member's_sign": {"agree": 4, "disagree": 0, "too_close_to_tell": 3}, "on_each_pair's_order": {"agree": 15, "disagree": 1, "too_close_to_tell": 5}}, "r²SCAN+rVV10 against rev-vdW-DF2": {"on_each_member's_sign": {"agree": 6, "disagree": 0, "too_close_to_tell": 1}, "on_each_pair's_order": {"agree": 19, "disagree": 0, "too_close_to_tell": 2}, "mean_difference": 0.0171, "mean_absolute_difference_as_percent_of_the_mean_size": 11.3, "mean_absolute_difference_in_changes_between_members_as_percent_of_their_mean_size": 12.0}, "optB88-vdW against rev-vdW-DF2": {"on_each_member's_sign": {"agree": 6, "disagree": 0, "too_close_to_tell": 1}, "on_each_pair's_order": {"agree": 19, "disagree": 0, "too_close_to_tell": 2}, "mean_difference": 0.0, "mean_absolute_difference_as_percent_of_the_mean_size": 14.2, "mean_absolute_difference_in_changes_between_members_as_percent_of_their_mean_size": 15.3}, "RPBE against rev-vdW-DF2": {"on_each_member's_sign": {"agree": 5, "disagree": 0, "too_close_to_tell": 2}, "on_each_pair's_order": {"agree": 15, "disagree": 1, "too_close_to_tell": 5}, "mean_difference": 0.0414, "mean_absolute_difference_as_percent_of_the_mean_size": 33.5, "mean_absolute_difference_in_changes_between_members_as_percent_of_their_mean_size": 37.9}}}, {"quantity": "the barrier, as the rise from the reactants to the highest of them, the top and the products, in eV", "methods_and_checks": ["Plane-wave PAW DFT. rev-vdW-DF2 made the structures and vibrations, from starts that learned potentials proposed, and r²SCAN+rVV10, optB88-vdW and RPBE are single points on those structures. optB88-vdW is close kin to rev-vdW-DF2, so their agreement shows little, and RPBE has no dispersion, so it binds large fragments too weakly. A star marks what is adsorbed. Each fragment is alone in its cell on a clean face, where a film that grows is crowded and rough. Energies are electronic, with no zero-point energy unless they say so. Against 15 barriers of small molecules on Ru, Rh, Ir and NiAl, derived from measurements (three are those of functionals that match molecular beams, one of them RPBE), the mean absolute error was 0.41 eV (46% of the mean size) in rev-vdW-DF2, 0.50 (55%) in r²SCAN+rVV10, 0.35 (39%) in optB88-vdW and 0.16 (18%) in RPBE. On average rev-vdW-DF2 put the 7 from the gas 0.56 eV (77%) too low, the 5 splittings on the surface 0.29 eV (31%) too low and the 3 recombinations 0.28 eV (22%) too high. In rev-vdW-DF2, 29 differences between them of over 0.2 eV (0.87 on average) were 58% off, and 86% had the right sign. So rev-vdW-DF2 missed our pass mark (0.2 eV and 25%, with differences under 50% off and 85% right in sign). RPBE met it. Trends between faces are barely tested. No measured case had a halogen, a precursor or a large ligand, or was on Mo or a silicide. In all 26 whole reactions that were checked against tabulated enthalpies (of metal halides, carbonyls and RuO₄), all four methods put the way from the gaseous precursor to the film too far uphill, by a mean 1.6 to 1.9 eV a molecule (47% to 57% of the mean size). Their spread doesn't show this error, and how it's shared among the steps is unknown."]}]}